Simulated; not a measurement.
{"formula": "Ba6SrZr(BO3)6", "space_group": "R-3", "property": "point defect", "of": {"defect": "B vacancy"}, "method": {"name": "HSE06 supercell at one k-point, with the atoms held where r²SCAN left them after a search in PBEsol, and corrected for its size", "program": "VASP 6.6.1, with our DFT code for the band gap and the permittivities, and pydefect 0.10.1 for the correction"}, "notes": ["Charges from +3 to −3 were calculated, in a supercell of 64 atoms whose images lie 9.9 Å apart. There, at one mean-value k-point, away from Γ, VASP relaxed 43 defect structures with PBEsol, and then, with r²SCAN, the best at each charge that the defect held. A relaxation stops, often at its first step in the second functional, once it is predicted to gain under 4 meV more in the first or 8 meV in the second, and that gain is counted. One that runs out of steps may have up to 50 meV left. The size correction (after Kumagai and Oba) uses a static permittivity of 11.6 to 12.1 by axis.", "VASP then ran HSE06 on six of the defect's structures and on the perfect cell, with the atoms held. Those are the states that were stable in r²SCAN or might become so, and the hybrid hasn't tested any other charge. The valence-band top is the perfect cell's highest level, moved by r²SCAN's step from its k-point to the true top, and the gap of 5.9 eV is HSE06's by our DFT code.", "At a charge of −1 or above, the vacancy's holes can bond the anions around it in many ways. So further starting structures brought those anions together, or moved one towards the empty site. The most promising new structures, if any, were also relaxed in r²SCAN, and count where it finds them clearly lower. A still lower one isn't ruled out.", "Only the nearest neighbours are listed, so longer bonds may be left out.", "The remaining notes are on the crystal's structure and ground state.", "The gap in r²SCAN is typically 20 to 30% too narrow, by our tests."], "caution": "Some of these results are doubtful; see the notes after them.", "values": {"host_band_gap_eV": 5.88, "stable_charges": [2, 1, 0, -1, -3], "transition_levels": [{"charges": "+2/+1", "above_valence_band_eV": 0.44, "below_conduction_band_eV": 5.44}, {"charges": "+1/0", "above_valence_band_eV": 1.47, "below_conduction_band_eV": 4.4}, {"charges": "0/-1", "above_valence_band_eV": 2.44, "below_conduction_band_eV": 3.44}, {"charges": "-1/-3", "above_valence_band_eV": 2.99, "below_conduction_band_eV": 2.89}]}, "structure": {"cell": {"a": 12.982, "c": 9.627}, "sites": [["Ba", "18f", 0.0371, 0.4678, 0.3092], ["Sr", "3a", 0, 0, 0], ["Zr", "3b", 0, 0, 0.5], ["B", "18f", 0.0596, 0.1925, 0.2433], ["O", "18f", 0.0092, 0.2575, 0.1995], ["O", "18f", 0.0377, 0.8692, 0.1605], ["O", "18f", 0.0423, 0.1517, 0.3822]], "relaxed_in": "r²SCAN", "starting_structure": "a calculated one from the Materials Cloud three-dimensional crystals database, as copied in the data set Massive Atomic Diversity"}, "ground_state": {"method": "r²SCAN", "program": "our DFT code", "energy_above_hull_meV_per_atom": 0, "magnetic_order": "none"}, "notes_on_the_results": {"notes": ["As the Fermi level rises through the gap, the defect's charge goes from +2 to +1, then 0, then −1, then −3. (+2/+1) lies 0.44 eV above the valence-band top and 5.44 eV below the conduction-band bottom. (+1/0) lies 1.47 eV above the valence-band top and 4.40 eV below the conduction-band bottom. (0/−1) lies 2.44 eV above the valence-band top and 3.44 eV below the conduction-band bottom. (−1/−3) lies 2.99 eV above the valence-band top and 2.89 eV below the conduction-band bottom. It takes more than one electron at once (negative U), and there the charge −2 lies 0.17 eV higher.", "Counting from the valence-band top, the study from r²SCAN's energies, in the same gap, has (+2/+1) at 0.63 eV; (+1/0) at 1.45 eV; (0/−1) at 2.32 eV; (−1/−3) at 2.89 eV.", "At a charge of −3, its 3 nearest O (at first 1.37 to 1.41 Å away) move by 0.3 to 0.9 Å outwards. At a charge of −1, its 3 nearest O (at first 1.37 to 1.41 Å away) move by up to 0.4 Å outwards and 0.2 Å inwards, and two O have formed a bond of 1.51 Å. At a charge of 0, with one unpaired electron and 96% of the atoms' spin on two O, its 3 nearest O (at first 1.37 to 1.41 Å away) move by up to 0.3 Å outwards and 0.4 Å inwards, and two O have formed a bond of 1.34 Å. At a charge of +1, one O atom nearby moves 1.1 Å, into the empty site, and then has 2 O at 1.44 to 1.48 Å. At a charge of +2, with one unpaired electron and 92% of the atoms' spin on three O, one O atom nearby moves 1.3 Å, into the empty site, and then has 2 O at 1.36 to 1.39 Å.", "At a charge of +2, HSE06 leaves a force of 1.5 eV/Å, net of any in the perfect cell, on an atom, so that state might gain up to some tenths of an eV by relaxing.", "In the study in r²SCAN, the last hole at a charge of +2 is bound hardly more deeply, if at all, than one that traps itself in the perfect crystal, which gains 0.92 eV with its self-interaction avoided. So it may belong or pass to the host, and that charge may not be stable. HSE06 often makes so wide a gap too narrow, by a few tenths of an eV or, in the widest, by over 2 eV, so levels may lie further from one edge or both than is given, and one just inside the true gap may be missed."], "on_the_method": {"known_error": "This sort of defect wasn't checked systematically, but donors' levels deeper than 0.1 eV were 0.3 eV from measured ones on average, and anion vacancies' 0.5 eV."}}, "run_times": {"this_property": ["Our DFT code, r²SCAN single point (32 atoms, 3×3×3 k-mesh): 8 s on 4 vCPUs (AMD EPYC).", "Our DFT code, HSE06 single point with band energies (32 atoms, 3×3×3 k-mesh, bands at 2 k-points): 2.4 min on 16 vCPUs (AMD EPYC).", "Our DFT code, r²SCAN single point with band energies (32 atoms, 54 k-points, bands at 4 k-points): 21 s on 4 vCPUs (Intel Xeon 6975P-C).", "Our DFT code, r²SCAN DFPT Γ-point phonons, permittivity and Born charges with their ground state (32 atoms, 3×3×3 k-mesh, further k-points of its own for the field's response): 65 s on 16 vCPUs (AMD EPYC).", "pydefect, finite-size charge corrections, 49 runs: 2 to 4 s each on 4 vCPUs, summing to 2.0 min.", "Its runs, timed or not, include those on the perfect crystal, and the semilocal search for the defect's structures."]}}